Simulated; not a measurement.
{"formula": "Cu2CdSnS4", "space_group": "I-42m", "property": "dielectric response", "method": {"name": "r²SCAN perturbation theory, at 0 K", "program": "dft", "known_error": "In our tests against measurements, in r²SCAN, electronic permittivities were typically 5% off (81 crystals)."}, "notes": ["The remaining notes are on the crystal's structure and ground state.", "The ground state's two gaps alone don't show whether spin–orbit coupling has inverted the bands.", "r²SCAN puts Cu's and Ag's filled d levels too high, so such a compound's gap is typically 0.6 to 1.1 eV too narrow, and can close."], "caution": "Some of these results are doubtful; see the notes after them.", "structure": {"cell": {"a": 5.583, "c": 10.879}, "sites": [["Cu", "4d", 0, 0.5, 0.25], ["Cd", "2a", 0, 0, 0], ["Sn", "2b", 0, 0, 0.5], ["S", "8i", 0.2415, 0.2415, 0.3603]], "relaxed_in": "r²SCAN", "starting_structure": "a calculated one from the Materials Project"}, "values": {"static_permittivity": null, "electronic_permittivity": null, "ionic_permittivity": null, "refractive_index": null, "principal_refractive_indices": null, "birefringence": null, "reflectance_below_the_gap": null, "electronic_polarisability_Å3_per_formula_unit": null, "static_permittivity_tensor": null, "electronic_permittivity_tensor": null, "born_charges_e": null, "infrared_active_frequencies_cm-1": null, "permittivity_that_each_adds": null, "other_optical_frequencies_cm-1": null, "highest_polar_longitudinal_frequency_cm-1": null}, "ground_state": {"method": "r²SCAN", "program": "dft", "energy_above_hull_meV_per_atom": 6, "magnetic_order": "none"}, "notes_on_the_results": {"notes": ["The numbers that follow are only as calculated, and are too unsure to count as results. In r²SCAN the least direct gap is only 0.29 eV, which is too small for us to rely on the response to a field.", "Electronic permittivity ε∞, with the ions held: 9.43 in the plane of a and b and 10.95 along c, with a mean of 9.94. Well below the gap and above the vibrations, the mean gives a refractive index of 3.152, and the birefringence is 0.238, with the higher index for a field along c.", "Born charges in e, as means over directions: Cu +0.93, Cd +2.31 (principal values +1.96, +2.49 and +2.49), Sn +3.09, S −1.82 (principal values −2.60, −1.72 and −1.12).", "Static permittivity, with the ions free and the cell held: 12.7 in the plane of a and b and 13.2 along c, with a mean of 12.9. Of the 2.94 that the ions add to the mean permittivity, 1.27 comes from the vibration at 223 cm⁻¹ (kinetic energy 74% S and 21% Cu), 0.53 from that at 263 cm⁻¹ (73% S, 14% Cd and 12% Sn) and 0.40 from that at 328 cm⁻¹ (83% S and 16% Sn). The lowest vibration that adds 0.1 or more is at 61 cm⁻¹ (45% Cu, 37% Cd and 15% S), and adds 0.19. The polar vibrations' mean frequency, weighted by what each adds and taken over inverse squares, is 167 cm⁻¹.", "Optical vibrations at Γ, without the longitudinal shift, in cm⁻¹: 61* (×2), 74, 75*, 93* (×2), 135*, 141* (×2), 223* (×2), 263*, 266* (×2), 269, 275, 283, 313, 328* (×2), 346*. Those marked * are infrared-active. The lowest optical vibration's kinetic energy is 45% Cu, 37% Cd and 15% S, and the highest one's 84% S and 15% Sn. With the field that a long polar wave brings, the highest frequency in any direction is 353 cm⁻¹.", "Spin–orbit coupling may invert the bands, and these values, which leave it out, could then be far off."]}, "run_times": {"this_property": ["r²SCAN DFPT Γ-point phonons, permittivity and Born charges with their ground state (8 atoms, 245 k-points): 18 min on 16 vCPUs (AMD EPYC).", "r²SCAN DFPT permittivity and Born charges with their ground state (8 atoms, 972 k-points, 8,064-point k-mesh for the field's response in a reduced basis): 14 min on 32 vCPUs (AMD EPYC).", "Together these used 12 vCPU-hours."]}}